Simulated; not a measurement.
{"formula": "Ag2CuMnO4", "space_group": "P2/m", "property": "dielectric response", "method": {"name": "r²SCAN+U (U = 1.7 eV on Mn) finite displacements for the vibrations and the Born charges, by forces and Berry phases, and HSE06 perturbation theory for the electronic permittivity, at 0 K, in its magnetic order", "program": "dft", "known_error": "In our tests of this method on magnetic insulators in which HSE06 gave a value, most of them with a U, the electronic permittivity was typically 5% from the measured one (12 crystals, whose mean errors reached 10%), and the static one typically 7% (15, many measured at room temperature, whose mean errors reached 21%)."}, "notes": ["Perturbation theory here doesn't take r²SCAN with spin, so the electronic permittivity is HSE06's, on the same structure.", "The indices and the reflectance, at normal incidence, hold well below the gap and above the vibrations, and the polarisability is by Clausius and Mossotti's relation. A single permittivity is a mean over directions, and the single index and the reflectance follow from the mean electronic permittivity. The principal indices are listed lowest first, and the birefringence is their spread.", "Tensors have x along a and y in the plane of a and b, and a Born tensor is that of the atom at its site's listed position, with a row for each direction of the field. An element's sites are numbered in the structure's order.", "The listed frequencies are harmonic, at Γ and transverse, with each degenerate set given once. Stability away from Γ wasn't calculated.", "The remaining notes are on the crystal's structure and ground state.", "r²SCAN binds monovalent Cu in oxides too weakly against divalent Cu and the metal, by about 0.1 eV for each Cu atom in our test against measurement. So it makes Cu₂O unstable against CuO and Cu, though the real one is stable.", "r²SCAN+U can choose the wrong magnetic order, or give one to a crystal that really has none."], "caution": "Some of these results are doubtful; see the notes after them.", "values": {"static_permittivity": 11.2, "electronic_permittivity": 6.79, "ionic_permittivity": 4.41, "refractive_index": 2.61, "principal_refractive_indices": [2.485, 2.598, 2.73], "birefringence": 0.245, "reflectance_below_the_gap": 0.198, "electronic_polarisability_Å3_per_formula_unit": 15.1, "static_permittivity_tensor": [[11.8, 0, 1.2], [0, 13.4, 0], [1.2, 0, 8.41]], "electronic_permittivity_tensor": [[6.7, 0, 0.15], [0, 7.45, 0], [0.15, 0, 6.22]], "born_charges_e": [{"site": "Ag1", "mean": 1.16, "tensor": [[0.68, 0, 0.28], [0, 0.7, 0], [0.18, 0, 2.09]]}, {"site": "Ag2", "mean": 1.03, "tensor": [[0.64, 0, -0.21], [0, 0.65, 0], [-0.33, 0, 1.81]]}, {"site": "Cu", "mean": 1.94, "tensor": [[2.35, 0, -0.37], [0, 2.5, 0], [-0.36, 0, 0.98]]}, {"site": "Mn", "mean": 4.05, "tensor": [[3.9, 0, 1.12], [0, 5.77, 0], [0.63, 0, 2.49]]}, {"site": "O1", "mean": -1.91, "tensor": [[-2.6, 0, -0.58], [0, -1.46, 0], [-0.62, 0, -1.66]]}, {"site": "O2", "mean": -2.19, "tensor": [[-1.18, 0, 0.17], [0, -3.36, 0], [0.56, 0, -2.02]]}], "infrared_active_frequencies_cm-1": [69, 75, 82, 95, 121, 171, 183, 272, 329, 396, 469, 480, 492, 535, 663], "permittivity_that_each_adds": [0.08, 0.26, 0.02, 0.01, 0.1, 0.02, 0.11, 0.3, 0.15, 0.4, 1.18, 0.62, 0.6, 0.26, 0.29], "other_optical_frequencies_cm-1": [242, 348, 464, 473, 529, 689], "highest_polar_longitudinal_frequency_cm-1": 712}, "structure": {"cell": {"a": 5.434, "b": 2.9, "c": 6.46, "beta": 109.58}, "sites": [["Ag", "1a", 0, 0, 0], ["Ag", "1e", 0.5, 0.5, 0], ["Cu", "1f", 0, 0.5, 0.5], ["Mn", "1g", 0.5, 0, 0.5], ["O", "2m", 0.1261, 0, 0.353], ["O", "2n", 0.4552, 0.5, 0.6742]], "relaxed_in": "r²SCAN+U (U = 1.7 eV on Mn)", "starting_structure": "a calculated one from the Materials Project"}, "ground_state": {"method": "r²SCAN+U", "program": "dft", "energy_above_hull_meV_per_atom": 5, "magnetic_order": "antiferromagnetic", "kind_of_order_is_decided_in_this_method": false}, "notes_on_the_results": {"notes": ["Of the 4.41 that the ions add to the mean permittivity, 1.18 comes from the vibration at 469 cm⁻¹ (kinetic energy 71% O, 17% Mn and 12% Cu), 0.62 from that at 480 cm⁻¹ (88% O) and 0.60 from that at 492 cm⁻¹ (79% O and 17% Mn). The lowest vibration that adds 0.1 or more is at 75 cm⁻¹ (54% Ag, 17% Cu, 15% O and 14% Mn), and adds 0.26. The polar vibrations' mean frequency, weighted by what each adds and taken over inverse squares, is 230 cm⁻¹. That leaves out those under 75 cm⁻¹, which together add only 0.08.", "The lowest optical vibration's kinetic energy is 99% Ag, and the highest one's 100% O.", "Where the gap without exact exchange is narrow or closed, as it is here, HSE06's electronic permittivity can be far off.", "Whether it has a gap depends on its magnetic state, since it is a metal in at least one other that was tried.", "The structure's symmetry forbids piezoelectricity.", "For comparison, the crystal was relaxed again and calculated wholly in PBEsol, with a U of 7 eV on Cu and 3.9 eV on Mn. Its volume there is 0.9% smaller. Its gap on the k-mesh is then 0.51 eV. That gives a mean electronic permittivity of 10.06 and a static one of 13.8, with the lowest vibration at 75 cm⁻¹. That relaxation, and any run in PBEsol with phonons or Berry phases, count in this record's times, but not in its values.", "The remaining notes are on the crystal's structure and ground state.", "The crystal lies 5 meV per atom above another structure of this formula, one from our own calculations in space group C2/m.", "The magnetic order is undecided, since the lowest states are too close to rank with confidence.", "The gap depends on the order: in r²SCAN+U and on the same k-points, another state, with a net moment of 2.0 μB per formula unit, has no gap.", "The crystal has moments on Cu, which has no U, and in our tests on such compounds the gap in r²SCAN+U was typically a third of HSE06's."]}, "run_times": {"this_property": ["r²SCAN+U finite-difference Γ-point phonons with their ground state (16 atoms, 192 k-points, spin-polarised): 26 min on 16 vCPUs (Intel Xeon).", "r²SCAN+U single point with Berry-phase polarisation, 17 runs (16 atoms, 273 k-points, spin-polarised): 19 to 53 s each on 16 vCPUs, summing to 10 min.", "HSE06 single point (16 atoms, 40 k-points, spin-polarised): 8.2 min on 16 vCPUs (Intel Xeon).", "HSE06 DFPT permittivity and Born charges with their ground state (16 atoms, 40 k-points, further k-points of its own for the field's response, spin-polarised): 8.7 min on 32 vCPUs (AMD EPYC).", "PBEsol+U single point, 4 runs (16 atoms, spin-polarised): from 9 s (30 k-points, light settings) to 16 s (48 k-points) on 4 vCPUs (AMD EPYC), summing to 49 s.", "PBEsol+U single point, 2 runs (16 atoms, spin-polarised): 13 s (192 k-points) and 16 s (240 k-points) on 16 vCPUs (AMD EPYC).", "PBEsol+U search for the lowest filling of the orbitals, 2 runs (16 atoms, 18 k-points, spin-polarised, light settings): 8 to 9 s each on 4 vCPUs (AMD EPYC).", "PBEsol+U relaxation (16 atoms, 96 k-points, spin-polarised, 6 steps): 19 s on 16 vCPUs (AMD EPYC).", "PBEsol+U single point with band energies, 2 runs (16 atoms, 192 k-points, spin-polarised): 18 s (bands at 21 k-points) and 30 s (bands at 211 k-points) on 16 vCPUs (AMD EPYC).", "PBEsol+U DFPT Γ-point phonons, permittivity and Born charges with their ground state (16 atoms, 192 k-points, further k-points of its own for the field's response, spin-polarised): 4.3 min on 16 vCPUs (AMD EPYC).", "Together these used 18 vCPU-hours."]}}